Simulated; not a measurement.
{"formula": "RuP2O7", "space_group": "P-1", "property": "surface energy and band edges", "of": {"face": "(0 1 0)", "terminations": ["PO, with O at 0.23 Å and O at 0.97 Å beneath it as cut", "O, with O at 1.13 Å beneath it as cut"]}, "method": {"name": "r²SCAN on a slab, with HSE06 for the band edges that are marked so", "program": "dft", "known_error": "Magnets with a gap are untested, and on ten faces of other crystals ionisation energies were on average 0.8 eV too low in r²SCAN and 0.4 eV off in HSE06, and up to 1.7 and 1.1 too low."}, "notes": ["The cut parts groups that share a corner in the crystal, and leaves the bridging O on only one of them. Such a face may bond again in a way that wasn't found, and lie much lower.", "The slab was started in the crystal's magnetic order, and no other was tried at the face.", "The band edges are the crystal's own, and leave out the face's states in the gap, which either side may hold.", "The moments are sizes, for each element's outermost atoms, however deep those lie. Each is within a sphere whose radius is about 0.4 of its atom's shortest bond, so a change in that bond at the face changes the value by that alone.", "The cut isn't flat, but goes round some atoms.", "The cut breaks 5.2 Ru–O (1.99 Å) and 2.6 P–O (1.60 Å) bonds per nm², for the two new faces together.", "The slab's two sides differ, so its energy and stress are their means, and any pair of numbers is in the order of the terminations.", "The slab's atoms weren't shaken in DFT, so any distortion that orders the orbitals at the face may have been missed. In our tests with a U on six faces whose ions have a choice of orbitals, shaking lowered two surface energies, by 12 and 23%.", "The slab is bare and stoichiometric. A learned potential (PET-OMat) chose its cut and starting positions, from which r²SCAN relaxed it, with its middle held. A reconstruction may have been missed.", "The remaining notes are on the crystal's structure and ground state.", "r²SCAN can choose the wrong magnetic order, or give one to a crystal that really has none."], "caution": "Some of these results are doubtful; see the notes after them.", "values": {"mean_surface_energy_J_per_m2": 1.14, "ionisation_energy_eV": [7.25, 8.73], "electron_affinity_eV": [6.61, 8.08], "ionisation_energy_hse06_eV": [8.58, 10.01], "electron_affinity_hse06_eV": [6.3, 7.73], "filled_surface_states_above_valence_top_eV": 0.35, "empty_surface_states_below_conduction_bottom_eV": 0.13, "mean_tensile_surface_stress_averaged_over_directions_N_per_m": -0.7, "outer_atoms_move_out_from_slab_middle_A": [{"O": -0.68, "P": -0.92}, {"O": 0.12}], "moment_within_spheres_of_topmost_atoms_μB": [{"Ru": 0.59}, {"Ru": 1.45}], "their_moment_within_spheres_in_the_crystal_μB": [{"Ru": 1.11}, {"Ru": 1.13}]}, "structure": {"cell": {"a": 4.809, "b": 6.881, "c": 7.978, "alpha": 91.79, "beta": 92.15, "gamma": 107.31}, "sites": [["Ru", "1a", 0, 0, 0], ["Ru", "1h", 0.5, 0.5, 0.5], ["P", "2i", 0.0387, 0.6478, 0.2692], ["P", "2i", 0.3829, 0.7457, 0.8135], ["O", "2i", 0.116, 0.3308, 0.571], ["O", "2i", 0.13, 0.8409, 0.1734], ["O", "2i", 0.1789, 0.5234, 0.8527], ["O", "2i", 0.1992, 0.8919, 0.8295], ["O", "2i", 0.3088, 0.5796, 0.3034], ["O", "2i", 0.3703, 0.2212, 0.0546], ["O", "2i", 0.4698, 0.7427, 0.6318]], "relaxed_in": "r²SCAN", "starting_structure": "a calculated one from the Open Quantum Materials Database", "slab": {"atoms": 120, "thickness_A": 19.7, "surface_cell": {"a": 7.98, "b": 9.62, "gamma": 92.2}}}, "ground_state": {"method": "r²SCAN", "program": "dft", "energy_above_hull_meV_per_atom": 0, "magnetic_order": "antiferromagnetic"}, "notes_on_the_results": {"notes": ["Relaxing moves O atoms by up to 1.3 Å, so the values are of a face that has rearranged, and may no longer end as it was cut.", "The slab has a gap of at most 0.2 eV. That may be because its faces have states of their own or charge passes between them, but also because its d or f electrons have filled other orbitals than in the crystal, so all its values are doubtful.", "Another cut of this face, which the learned potential puts about as low or lower, wasn't calculated to the end or failed a check.", "The remaining notes are on the crystal's structure and ground state.", "Without a U, the gap in r²SCAN of a compound with moments on an open d shell can be several times too narrow.", "The ground state leaves out spin–orbit coupling, which is strong on Ru, and can change or remove the moments, and with them the order and any gap."]}, "run_times": {"this_property": ["The learned potential PET-OMat, first guess at the structure, which DFT may not use (40 atoms): 12 s on 4 vCPUs (Intel Xeon).", "The learned potential PET-OMat, screening and relaxations of candidate slabs, 5 runs: from 8 s (at most 96 atoms) to 14 min (at most 200 atoms, 10 faces) on 16 vCPUs, summing to 29 min.", "r²SCAN relaxation in a fixed cell, 10 runs (spin-polarised, cell with vacuum): from 4.7 min (120 atoms, 9 k-points, 8 steps) to 24 min (120 atoms, 20 k-points, 8 steps) on 16 vCPUs, summing to 2.1 h.", "r²SCAN single point, 17 runs (spin-polarised): from 16 s (40 atoms, 72 k-points) to 26 min (120 atoms, 36 k-points, cell with vacuum) on 16 vCPUs, summing to 2.1 h.", "r²SCAN single point with band energies, 6 runs (spin-polarised): from 19 s (40 atoms, 18 k-points, bands at 1 k-point) to 34 min (160 atoms, 36 k-points, bands at 14 k-points, cell with vacuum) on 16 vCPUs, summing to 82 min.", "HSE06 single point with band energies (40 atoms, 18 k-points, bands at 5 k-points, spin-polarised): 2.4 min on 32 vCPUs (Intel Xeon).", "HSE06 single point, 4 runs (spin-polarised, cell with vacuum): from 7.8 min (120 atoms, 4 k-points) to 38 min (120 atoms, 6 k-points) on 16 vCPUs, summing to 77 min.", "Together these used 119 vCPU-hours.", "These runs were for 4 cuts of its faces together."]}}